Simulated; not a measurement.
{"step": "Si–H + NH₃ → Si–NH₂ + H₂", "site": "a dangling bond on Si, backed by three O", "place": "3.6 Å into the amorphous SiO₂ from interface 2, Si(001) under SiO₂", "stack": "SiO₂ on Si(001) (model 3)", "series": ["a molecule that takes the H off one passivated site (at H113, a dangling bond on Si, backed by three O) in a stack of SiO₂ on Si(001) (model 3), by the molecule", "the step X–H + NH₃ → X–NH₂ + H₂ (X is the site's own atom), at the dangling bonds in a stack of SiO₂ on Si(001) (model 3)", "X–H + NH₃ → X–NH₂ + H₂ (X is the site's own atom), at the dangling bond that H113 leaves in a stack of SiO₂ on Si(001) (model 3), and in stacks of the same bonding, by the channel's share of Ge"], "model": "The clean cell has 208 atoms and is 10.9 × 10.9 Å in the plane. It repeats 18 Å of Si and 12 Å of amorphous SiO₂, with no vacuum. In the plane the Si has r²SCAN's lattice constant (a = 5.444 Å). The film is one small, fully bonded network of about 2.2 g/cm³, which stands in for the glass. The channel's atoms with one, two and three bonds to O number 2, 5 and 2 at interface 1, and 2, 5 and 0 at interface 2. The cell is one of 48 networks that were annealed by switching bonds under a model of springs, with six H atoms on chosen sorts of site. The learned potential PET-MAD relaxed the lowest, and r²SCAN chose among eight for a low energy, a clean gap, a small field in the channel and a usual density. The cell was aged until 47 anneals and pushes with PET-MAD proposed nothing that r²SCAN put 0.01 eV lower. r²SCAN then relaxed its atoms and its period. A real interface has many local structures, and this is only one. The disorder of so small a cell leaves a built-in field of about 0.5 V/nm in the film, in HSE06, which shifts its levels with depth.", "method": "Plane-wave PAW DFT in our DFT code, with waves that fade out about a cutoff of 510 eV and end at 561, the one k-point (¼, ¼, ¼) and 0.01 eV of Gaussian smearing. A model of springs sketched routes for this step, with its possible partners and the sides from which they meet. A learned potential followed those, and proposed 2 routes. The meta-GGA r²SCAN took a single point at each one's top, and relaxed the ends of each, with all atoms free in a fixed lattice. It ran a climbing-image nudged elastic band of five inner images on 2 of them, and the one with about the lowest top is given, with a preference for the named bonds and for low ends. The screened hybrid HSE06 then relaxed that route's ends and band again. The values in the double range-separated hybrid HISS are single points on HSE06's structures. The values in r²SCAN+rVV10 and the GGA RPBE are single points on r²SCAN's structures. The periodic images of each stage's fitted dipole are removed by this study's own model of layered dielectrics. Every functional's start, top and end were solved with a search for lower electronic states. This is one step at one site of one model, and another mechanism can be lower. The energies have no vibrations, tunnelling or temperature.", "known_errors": "Against 10 measured activation energies of H₂'s reaction with dangling bonds and of the H's loss, with zero-point terms, HSE06 was 0.35 eV off on average (16% of their size). That missed our marks, but beat predicting no change between like cases. The others' mean misses were: HISS 0.36 eV (17%), r²SCAN 0.39 eV (18%). At the Si and Ge of a channel, its barriers counted from H₂ in the gas were on average 0.33 eV too low (21%), and its energies to free an H atom 0.48 eV too high (18%). Some of the measured barriers count from H₂ dissolved in the oxide, which could move that first error by 0.1 eV (6%) either way. Those are all in Si, SiGe, SiC or SiO₂, and no other material's, passivant's or step's energy was checked. In 162 cases drawn at random, a wider search from another seed found a top over 0.1 eV lower in r²SCAN for 11, by up to 1.05 eV (65% of its barrier). In 124 cases, VASP's r²SCAN barrier on the same structures differed by 0.01 eV on average (0.9%).", "notes": ["In HSE06 the program warned that an end may lie above its minimum, which would make the barrier from it too low.", "In r²SCAN another route's start, with the reactants placed otherwise, lies 0.14 eV under this one's, so the barrier from there is that much higher.", "In r²SCAN another route's end, with the products placed otherwise, lies 0.13 eV under this one's, so the barrier from there is that much higher."], "conventions": "The reaction energy is the end's less the start's. Each is this route's own local minimum, with the reactants or the products side by side, and their lowest form can lie well under it. Atoms keep their numbers in the clean stack, but for added ones and the site's own H, which follow those, and z runs across the layers. Each near atom is given in one periodic image, so a bond may cross the cell's edge. An IAO charge is an atom's charge in our DFT code's intrinsic atomic orbitals.", "bonds_in_HSE06": {"broken": ["Si112–H209", "N210–H213"], "formed": ["Si112–N210", "H209–H213"]}, "barrier_eV": {"HSE06": 1.41, "HISS": 1.57, "r²SCAN": 1.39, "r²SCAN+rVV10": 1.39, "RPBE": 1.21}, "reverse_barrier_eV": {"HSE06": 1.64, "HISS": 1.82, "r²SCAN": 1.68, "r²SCAN+rVV10": 1.68, "RPBE": 1.52}, "reaction_energy_eV": {"HSE06": -0.23, "HISS": -0.25, "r²SCAN": -0.29, "r²SCAN+rVV10": -0.3, "RPBE": -0.32}, "eV over the neutral passivated site alone and NH₃ in the gas": {"start": {"HSE06": 0.21, "HISS": 0.15, "r²SCAN": -0.01, "r²SCAN+rVV10": -0.23, "RPBE": 0.67}, "top": {"HSE06": 1.62, "HISS": 1.72, "r²SCAN": 1.39, "r²SCAN+rVV10": 1.15, "RPBE": 1.88}, "end": {"HSE06": -0.02, "HISS": -0.1, "r²SCAN": -0.29, "r²SCAN+rVV10": -0.53, "RPBE": 0.36}}, "agreement_of_the_functionals": {"spread_of_the_barrier": "0.36 eV, or 26% of HSE06's barrier", "all_give_the_reaction_energy_one_sign": true}, "paths": {"HSE06": {"distance_along_it_angstrom": [0.0, 1.02, 1.72, 3.31, 5.79, 7.53, 9.59], "uncorrected_energy_eV": [0.0, 0.06, 0.01, 0.04, 0.22, 1.41, -0.23], "lengths_angstrom": {"Si112–H209": [1.46, 1.46, 1.46, 1.48, 1.5, 1.78, 2.97], "Si112–N210": [2.75, 2.91, 2.86, 2.16, 2.03, 1.83, 1.69], "H209–H213": [2.72, 3.17, 2.91, 2.54, 2.28, 1.07, 0.74], "N210–H213": [1.01, 1.01, 1.01, 1.01, 1.01, 1.26, 2.54]}}, "r²SCAN": {"distance_along_it_angstrom": [0.0, 1.56, 3.48, 5.12, 6.53, 8.49, 8.69], "uncorrected_energy_eV": [0.0, 0.02, 0.22, 0.27, 1.39, -0.28, -0.29], "lengths_angstrom": {"Si112–H209": [1.46, 1.48, 1.49, 1.5, 1.78, 2.95, 2.98], "Si112–N210": [2.91, 2.17, 2.13, 2.02, 1.84, 1.69, 1.69], "H209–H213": [2.98, 2.47, 2.37, 2.23, 1.09, 0.74, 0.74], "N210–H213": [1.01, 1.01, 1.01, 1.02, 1.26, 2.54, 2.55]}}}, "hydrogen's_vibrations_in_r²SCAN": {"moving_atoms_with_all_others_held": ["H209", "H213"], "harmonic_modes_per_cm": {"start": [792, 834, 906, 1278, 2297, 3471], "top": ["1318i", 824, 960, 1441, 1659, 1829], "end": [292, 354, 395, 474, 600, 4446]}, "zero_point_energy_to_add_eV": {"barrier": {"H": -0.178, "D": -0.126}, "reverse_barrier": {"H": 0.009, "D": 0.007}, "reaction_energy": {"H": -0.187, "D": -0.132}}}, "rates": {"about": "Estimates as (kT/h) exp(−barrier/kT), with any zero-point term above, and with no entropy or tunnelling. They are for atoms that already lie as at that end, so the supply of a reactant isn't in them. A barrier under 0.15 eV has none, nor has a path with no top between its ends, or an end that is held or that lies over a dip. The isotope ratio is from the harmonic partition functions of the modes above. An error of 0.1 eV is a factor of 18 at 125 °C, and of 6 at 400 °C.", "forward at 125 °C": {"log10_per_second": {"HSE06": -2.7, "HISS": -4.7, "r²SCAN": -2.4, "r²SCAN+rVV10": -2.4, "RPBE": -0.1}, "spread_in_decades": 4.6, "rate_over_that_with_D_for_every_moving_H": 4.9}, "forward at 400 °C": {"log10_per_second": {"HSE06": 3.9, "HISS": 2.7, "r²SCAN": 4.1, "r²SCAN+rVV10": 4.1, "RPBE": 5.4}, "spread_in_decades": 2.7, "rate_over_that_with_D_for_every_moving_H": 2.7}, "reverse at 125 °C": {"log10_per_second": {"HSE06": -8.0, "HISS": -10.2, "r²SCAN": -8.5, "r²SCAN+rVV10": -8.5, "RPBE": -6.4}, "spread_in_decades": 3.8, "rate_over_that_with_D_for_every_moving_H": 1.8}, "reverse at 400 °C": {"log10_per_second": {"HSE06": 0.8, "HISS": -0.5, "r²SCAN": 0.5, "r²SCAN+rVV10": 0.5, "RPBE": 1.7}, "spread_in_decades": 2.2, "rate_over_that_with_D_for_every_moving_H": 1.9}}, "electrons_in_HSE06": {"gap of Si, eV": 1.13, "start": {"iao_charges": {"H209": -0.17, "N210": -0.85, "H211": 0.3, "H212": 0.29, "H213": 0.3, "Si112": 1.56}, "localised orbitals over the valence edge of Si": [{"eV": -2.2, "spin": "both", "filling": 1.0, "largest_shares": {"N210": 0.44}}]}, "top": {"iao_charges": {"H209": -0.28, "N210": -0.87, "H211": 0.34, "H212": 0.34, "H213": 0.25, "Si112": 1.69}, "localised orbitals over the valence edge of Si": [{"eV": -1.78, "spin": "both", "filling": 1.0, "largest_shares": {"H209": 0.27, "N210": 0.12, "H213": 0.06, "O199": 0.05}}]}, "end": {"iao_charges": {"H209": -0.03, "N210": -1.0, "H211": 0.33, "H212": 0.33, "H213": 0.03, "Si112": 1.77}, "localised orbitals over the valence edge of Si": [{"eV": -2.34, "spin": "both", "filling": 1.0, "largest_shares": {"N210": 0.59}}]}}, "ends_in_HSE06": {"start": [{"atom": "H209", "bonds_angstrom": {"Si112": 1.459}}, {"atom": "N210", "bonds_angstrom": {"H213": 1.009, "H211": 1.011, "H212": 1.012}, "bond_angles_degrees": [104.8, 105.3, 105.5]}, {"atom": "H211", "bonds_angstrom": {"N210": 1.011}}, {"atom": "H212", "bonds_angstrom": {"N210": 1.012}}, {"atom": "H213", "bonds_angstrom": {"N210": 1.009}}, {"atom": "Si112", "bonds_angstrom": {"H209": 1.459, "O195": 1.627, "O199": 1.627, "O151": 1.665}, "bond_angles_degrees": [100.3, 103.0, 109.3, 112.5, 112.8, 117.3]}], "end": [{"atom": "H209", "bonds_angstrom": {"H213": 0.74}}, {"atom": "N210", "bonds_angstrom": {"H211": 1.007, "H212": 1.008, "Si112": 1.689}, "bond_angles_degrees": [111.0, 119.1, 120.6]}, {"atom": "H211", "bonds_angstrom": {"N210": 1.007}}, {"atom": "H212", "bonds_angstrom": {"N210": 1.008}}, {"atom": "H213", "bonds_angstrom": {"H209": 0.74}}, {"atom": "Si112", "bonds_angstrom": {"O195": 1.625, "O199": 1.626, "O151": 1.64, "N210": 1.689}, "bond_angles_degrees": [105.3, 106.5, 108.6, 109.8, 113.0, 113.6]}]}, "near_atoms_in_HSE06_angstrom": {"start": {"H213": [-1.84, 1.09, -1.8], "H209": [-0.06, -0.58, -0.6], "N210": [-2.05, 0.11, -1.94], "Si112": [-0.94, -1.65, -0.15], "H211": [-1.46, -0.18, -2.7], "H212": [-2.99, 0.11, -2.32], "O178": [0.03, 2.46, 0.81], "O199": [-2.02, -1.14, 0.97], "O151": [0.11, -2.73, 0.56], "O202": [2.26, 1.25, 1.24], "O195": [-1.62, -2.6, -1.28], "O143": [2.32, -2.25, -0.75], "Si133": [1.48, 2.63, 1.5], "O162": [-2.37, 2.59, -0.31], "Si142": [-1.06, 3.43, 0.13], "O161": [2.01, -0.89, 2.82], "Si129": [-2.93, -0.33, 2.02], "Si120": [3.05, 0.04, 1.99], "Si130": [1.42, -3.42, -0.06], "O154": [-2.07, 0.14, 3.3], "H111": [-0.71, 2.21, 3.26], "H115": [-1.1, 3.25, -2.71], "O148": [-0.37, 4.07, -1.19], "Si136": [-3.85, 2.07, 0.16], "O114": [-1.52, 2.74, -3.42], "Si1": [-1.26, 1.24, 4.2], "O205": [0.26, -2.73, 3.69], "Si121": [-2.42, -3.09, -2.57], "Si4": [1.38, -1.61, 4.15], "O145": [-2.31, -2.01, -3.78], "O150": [-4.69, 1.29, -0.97], "Si10": [0.27, 0.0, 5.48], "Si141": [4.98, 1.01, -1.99], "Si134": [-3.06, -1.7, -5.16], "O192": [-2.4, -0.34, -5.77], "O149": [-5.22, 0.69, -3.42], "O179": [-4.63, -1.41, -4.88]}, "top, those over 0.1 Å from the start": {"H213": [0.0, 0.0, 0.0], "H209": [-0.03, -0.46, 0.97], "N210": [-0.34, -0.29, -1.18], "Si112": [-0.97, -1.58, -0.05], "H211": [0.44, -0.57, -1.76], "H212": [-1.0, 0.24, -1.74], "O199": [-2.26, -1.11, 0.84], "O151": [0.12, -2.72, 0.46], "O195": [-1.75, -2.52, -1.18], "H115": [-1.12, 3.09, -2.66], "O114": [-1.48, 2.57, -3.38]}, "end, those over 0.1 Å from the start": {"H213": [0.0, 0.23, 1.47], "H209": [0.04, -0.14, 2.11], "N210": [-0.35, -0.4, -0.96], "Si112": [-1.07, -1.71, -0.17], "H211": [0.55, -0.54, -1.41], "H212": [-0.91, 0.26, -1.47], "O199": [-2.12, -1.16, 0.95], "O151": [0.11, -2.66, 0.45], "O195": [-1.92, -2.67, -1.16], "O161": [2.15, -0.92, 2.86], "H115": [-1.14, 3.1, -2.68], "O114": [-1.52, 2.6, -3.41]}}, "other_routes_in_r²SCAN": ["Its top lies 0.07 eV over the given one's."], "run_times": ["r²SCAN relaxation in our DFT code (208 atoms): 37 s on 16 vCPUs (AMD EPYC).", "r²SCAN single point with a search for lower states in our DFT code, 4 runs (208 to 212 atoms): 67 to 173 s each on 16 vCPUs (AMD EPYC, Intel Xeon).", "sketches of the reaction's routes from a model of springs: 4 s on 2 vCPUs (AMD EPYC).", "searches for saddles and their ends with a learned potential, and not DFT (212 atoms): 159 s on one shared H100.", "r²SCAN single point in our DFT code, 2 runs (212 atoms): 24 to 25 s each on 16 vCPUs (AMD EPYC).", "r²SCAN relaxation of a reaction's end in our DFT code, 4 runs (212 atoms): 75 to 204 s each on 16 vCPUs (AMD EPYC, Intel Xeon).", "r²SCAN elastic band in our DFT code, 2 runs (212 atoms): 1,113 to 1,182 s each on 16 vCPUs (Intel Xeon).", "HSE06 relaxation in our DFT code (208 atoms): 17 s on one H200.", "HSE06 single point with a search for lower states in our DFT code (208 atoms): 27 s on one H200.", "HSE06 relaxation of a reaction's end in our DFT code, 2 runs (212 atoms): 234 to 787 s each on 16 vCPUs (AMD EPYC, Intel Xeon).", "HSE06 elastic band in our DFT code (212 atoms): 6,411 s on 16 vCPUs (Intel Xeon 6975P-C).", "HSE06 single point with a search for lower states in our DFT code, 3 runs (212 atoms): 729 to 941 s each on 16 vCPUs (AMD EPYC).", "HISS single point with a search for lower states in our DFT code, 3 runs (212 atoms): 668 to 2,426 s each on 16 vCPUs (AMD EPYC, Intel Xeon).", "HISS single point with a search for lower states in our DFT code (208 atoms): 50 s on one H200.", "RPBE single point with a search for lower states in our DFT code, 4 runs (208 to 212 atoms): 53 to 123 s each on 16 vCPUs (AMD EPYC, Intel Xeon).", "r²SCAN+rVV10 single point with a search for lower states in our DFT code, 4 runs (208 to 212 atoms): 80 to 131 s each on 16 vCPUs (AMD EPYC, Intel Xeon).", "r²SCAN displacements of hydrogen in our DFT code, 3 runs (212 atoms): 199 to 428 s each on 16 vCPUs (AMD EPYC, Intel Xeon)."]}